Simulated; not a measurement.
{"formula": "MgZn3F8", "space_group": "Cm", "property": "orbital make-up of the electronic states", "method": {"name": "r²SCAN, with Löwdin's projections of the states", "program": "our DFT code", "known_error": "In our tests on 61 crystals, our DFT code and VASP agreed within 0.05 eV on a centre and 1 point on a share nine times in ten, but another choice of orbitals often changes a share by 10 to 60% of itself, and typically moves a centre by 0.1 eV, or by 0.3 for an early metal's d and 0.7 for a metal's p."}, "notes": ["Our DFT code projects the states on free atoms' orbitals, made orthogonal by Löwdin's method, and our own script averages over energy, so counts and shares are approximate.", "A shell's centre is the mean energy of the middle 80% of its filled states, over all its element's atoms, and its marks are the means around their 10% and 90% points. Its count includes its share of the bonds, so a formally empty shell has one too.", "What a shell has below the lowest energy that is counted, as in the 2s bands of N, O and F, is left out, so its count can be short.", "In our tests against measurement (in arXiv:1505.05245 and arXiv:2007.11150), r²SCAN put the d states of Zn and Cd 1.6 to 3.2 eV too high.", "Energies are from the valence-band top, and states are counted down to −12 eV, or −17 for Zn 3d. A shell may have gaps between its marks, so its centre is a mean and needn't be a level. Weight in a distant band can pull a mark far out, and the centre too.", "The shares of the highest filled and the lowest empty state are means over any states that are degenerate with them. Those within 0.3 eV can differ, since a flatter band nearby can outweigh that state.", "The remaining notes are on the crystal's structure and ground state.", "The gap of a halide in r²SCAN is typically 25 to 35% too narrow, by our tests."], "caution": "Some of these results are doubtful; see the notes after them.", "structure": {"cell": {"a": 12.755, "b": 3.901, "c": 6.671, "beta": 106.92}, "sites": [["Mg", "2a", 0, 0, 0], ["Zn", "2a", 0.1008, 0, 0.5893], ["Zn", "2a", 0.2994, 0, 0.0063], ["Zn", "2a", 0.3992, 0, 0.5939], ["F", "2a", 0.0616, 0, 0.2927], ["F", "2a", 0.1359, 0, 0.9172], ["F", "2a", 0.2637, 0, 0.6822], ["F", "2a", 0.3294, 0, 0.3028], ["F", "2a", 0.468, 0, 0.9502], ["F", "2a", 0.5605, 0, 0.5982], ["F", "2a", 0.8415, 0, 0.0003], ["F", "2a", 0.9359, 0, 0.6655]], "relaxed_in": "r²SCAN", "starting_structure": "a calculated one from the Alexandria database"}, "values": {"filled_shells": {"Zn 3d": {"electrons_per_atom": 10.0, "centre_eV": -2.97, "lower_mark_eV": -4.8, "upper_mark_eV": -1.0}, "F 2p": {"electrons_per_atom": 5.8, "centre_eV": -2.69, "lower_mark_eV": -5.0, "upper_mark_eV": -0.9}}, "shares_within_0.3_eV_of_the_valence_band_top_percent": {"F 2p": 57, "Zn 3d": 42, "the rest": 1}, "shares_within_0.3_eV_of_the_conduction_band_bottom_percent": {"F 2p": 4, "the rest": 96}, "shares_of_the_highest_filled_state_percent": {"F 2p": 57, "Zn 3d": 42, "the rest": 1}, "shares_of_the_lowest_empty_state_percent": {"F 2p": 2, "the rest": 98}}, "ground_state": {"method": "r²SCAN", "program": "our DFT code", "energy_above_hull_meV_per_atom": 68, "magnetic_order": "none"}, "notes_on_the_results": {"notes": ["The rest of the states lies in shells that aren't named, such as most elements' outer s, or in no orbital, as between the atoms. At the conduction-band bottom it is so large that the named shells are a poor description. Most metals' empty p shells aren't projected on, so their neighbours' counts and shares take in part of that weight."]}, "run_times": {"this_property": ["Our DFT code, r²SCAN single point with density of states (12 atoms, 196 k-points, 2,025-point k-mesh for the density of states): 44 s on 16 vCPUs (AMD EPYC)."]}}